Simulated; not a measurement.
{"material": "amorphous SiO₂/largely crystalline HfO₂ with an oxide layer of Ce, at 3.6×10¹⁴ cations/cm²", "family": "thinner and thicker dipole layers between amorphous silica and largely crystalline hafnia", "design": {"dopant": "Ce", "codopant": null, "share": 50, "cations": 4}, "added_cations_1e14_per_cm2": {"Ce": 3.63}, "method": "Learned potentials made this structure. NEP89 quenched the two films, and PET-MAD relaxed them, and then, with every mass set to 25 u, melted the middle of the stack at 5000 K, held it at 3200 K for 4.5 ps, cooled it to 1400 K in 9 ps and then to 100 K, and relaxed it. r²SCAN at 500 eV (PAW, Γ point, dipole correction) then relaxed it for up to 12 steps, towards 0.12 eV/Å. Atoms tagged 0 stayed where the potentials put them, and those tagged 2 moved as one body. The undoped stacks' and crystalline oxides' values were calculated beforehand in the DFT code, with the same PAW files. A threshold shift is the vacuum step of a blank, which is the same stack with a layer of HfO₂, less this stack's. The blank's layer has as many cations as this one. What HSE06 adds to the blank is taken from a blank with eight. No cell was tested for whether bonds still join the silica to the hafnia.", "check_against_measurements": "At this dose the method failed its check. With La, Al and Y, mean shifts from the blank were 0.165 V off, where predicting no shift gives 0.166, though the three came out in the measured order. From the stack with no layer, which wasn't the check's zero, they were 0.05 V off. The measured values were interpolated or scaled from other doses, and the other elements and quantities are unchecked at this one. No measured shift was compared for Ce.", "limits": "There is no silicon channel, gate metal or fixed charge, and the layer was put at the interface by hand. The potentials have no explicit long-range electrostatics. PET-MAD's energies favour large dipoles more than r²SCAN's do, so it probably exaggerates differences between layers. The slab's free faces can set its gap. The melt's height is fixed by an assumed volume for each oxide, which the added thickness mostly repeats.", "note": "This is one small glass. Its step scatters from glass to glass by 0.6 to 1.2 V, depending on the layer, so only the mean of many is a prediction. A state's shares are as the DFT code divides it among the atoms, and another division would give other shares.", "zero_of_the_shifts": "The blank only adds HfO₂ to HfO₂, which should shift nothing, yet its vacuum step lies 0.21 ± 0.05 V from that of the stack with no layer, for an unknown cause. So the zero of these shifts is unsure by about that much, and those from the blank were mostly more negative than the measured ones.", "threshold_shift_of_all_cells_V": {"mean": -0.343, "standard_error": 0.061, "cells": 125, "mean_from_the_stack_with_no_layer": -0.133}, "r2SCAN": {"vacuum_step_hafnia_less_silica_eV": -0.827, "slab_gap_eV": 1.313, "highest_filled_state_shares": {"Si": 0.0, "O": 0.95, "Hf": 0.05, "Ce": 0.0}, "lowest_empty_state_shares": {"Si": 0.0, "O": 0.03, "Hf": 0.0, "Ce": 0.97}, "threshold_shift_V": 0.139, "largest_force_left_eV_per_angstrom": 0.421, "dopants": {"Ce": {"effective_coordination_number": 4.54, "oxygen_bond_angstrom": 2.22, "share_of_its_oxygens_on_Si": 0.29, "share_of_its_oxygens_on_Hf": 0.71}}, "Si_O_Si_bridges": 43, "oxygens_on_one_Si": 10, "O_O_bonds": 0}, "structure_from_the_learned_potentials": {"cell_angstrom": [10.5, 10.5, 28.0], "elements": "Si O O O O O O O O O Si O Si O O Si Si Si O O O O Si O O O O O Si O O Si O O O Si Si O O O O O O O O Si O Si O O Si Si Si O Si Si Si Si O O Si O O Si O O O Si O O Si O O O Hf Hf Hf O O Hf Hf O O O O Hf O O O Hf O O Hf O O O Hf O O Hf Hf Hf O Hf O O O O Hf O Hf O O O Hf Hf O O O O Hf O Hf O Hf O O O O Hf O O O O O O O Hf O O O O Hf Hf Ce O Ce O Ce O O O Ce O O O", "tags": "101111111000101100001001001001001111110001001000101111111000110011000111211211111111222211121212121221211221222221112122212122121222112111211222111111111111", "positions_angstrom": [[5.873, 5.485, 12.303], [1.604, 3.578, 8.686], [8.948, 1.632, 9.759], [10.287, 3.612, 10.715], [5.387, 6.954, 12.808], [8.118, 9.726, 9.91], [7.162, 0.057, 12.376], [5.278, 5.072, 10.841], [2.061, 7.284, 12.367], [5.848, 6.997, 9.049], [1.526, 3.075, 7.153], [8.261, 9.441, 5.422], [9.403, 2.301, 11.155], [1.726, 1.472, 7.087], [9.792, 6.519, 12.3], [5.816, 7.631, 14.25], [8.939, 3.014, 6.068], [4.393, 4.19, 7.095], [9.164, 0.213, 7.545], [5.529, 4.785, 6.036], [4.314, 1.086, 10.6], [5.599, 0.946, 6.25], [9.341, 0.075, 5.927], [0.38, 9.595, 13.203], [7.541, 5.536, 7.606], [2.897, 3.779, 6.489], [2.336, 0.342, 12.156], [0.413, 10.182, 5.665], [8.28, 0.438, 8.865], [5.698, 9.319, 14.283], [4.138, 5.215, 8.328], [7.196, 8.347, 6.054], [1.823, 5.144, 10.816], [7.693, 8.137, 11.817], [0.508, 9.925, 10.411], [0.786, 10.481, 11.91], [1.528, 9.07, 9.48], [3.563, 2.495, 12.934], [1.435, 9.415, 7.905], [3.192, 10.084, 6.017], [8.231, 4.339, 5.364], [10.353, 1.304, 12.046], [5.116, 2.912, 7.791], [6.744, 0.899, 8.58], [8.405, 6.681, 9.808], [7.1, 5.345, 6.046], [7.702, 2.66, 7.091], [7.386, 6.855, 8.55], [2.986, 9.396, 10.068], [7.171, 6.848, 5.366], [1.328, 3.745, 10.246], [4.721, 5.994, 9.618], [6.909, 10.466, 13.992], [8.389, 2.897, 12.234], [4.399, 10.129, 9.863], [8.447, 6.77, 11.448], [7.119, 9.48, 11.165], [1.708, 10.411, 6.649], [7.702, 8.119, 7.583], [9.097, 1.572, 5.276], [3.186, 1.631, 11.648], [2.84, 9.741, 17.4], [4.488, 10.1, 8.246], [6.295, 1.896, 7.388], [1.183, 7.518, 9.794], [0.289, 0.675, 17.055], [5.653, 8.899, 6.072], [4.717, 10.113, 6.637], [10.487, 3.394, 6.579], [2.135, 2.509, 10.819], [2.129, 6.716, 10.856], [3.614, 6.913, 10.276], [4.646, 5.842, 22.724], [9.348, 7.265, 17.801], [6.027, 3.284, 14.991], [6.085, 9.346, 21.197], [10.111, 2.601, 17.148], [6.23, 1.347, 14.495], [7.404, 7.405, 14.457], [7.134, 0.55, 18.459], [7.622, 7.848, 18.679], [1.229, 5.87, 18.958], [5.59, 4.413, 13.458], [1.658, 6.994, 16.583], [2.204, 5.844, 22.673], [0.835, 2.345, 21.192], [9.897, 9.344, 22.724], [4.97, 0.595, 20.906], [3.826, 4.873, 17.811], [5.18, 6.226, 17.193], [10.475, 8.83, 15.559], [10.219, 7.595, 20.909], [0.11, 0.242, 14.978], [4.971, 7.594, 20.91], [8.302, 10.109, 14.792], [10.22, 4.095, 20.908], [1.709, 0.519, 18.509], [2.204, 2.345, 22.665], [4.083, 2.798, 15.565], [8.751, 4.093, 22.301], [6.088, 2.344, 21.202], [7.314, 3.946, 18.449], [9.897, 5.844, 22.723], [8.554, 8.214, 15.9], [4.17, 7.502, 18.282], [4.97, 4.093, 20.909], [2.246, 0.592, 20.71], [6.251, 2.38, 19.141], [0.836, 5.845, 21.198], [2.205, 9.348, 22.67], [3.498, 4.092, 22.298], [7.456, 2.347, 22.68], [7.498, 4.09, 20.717], [8.275, 9.562, 17.607], [2.454, 3.799, 18.515], [2.279, 7.753, 18.361], [7.498, 0.6, 20.717], [1.213, 3.979, 16.862], [7.497, 7.594, 20.716], [4.646, 9.344, 22.721], [3.498, 0.593, 22.295], [0.74, 2.386, 19.013], [6.085, 5.843, 21.199], [4.822, 6.955, 15.339], [3.5, 7.593, 22.299], [7.455, 9.348, 22.67], [6.301, 9.318, 19.182], [2.248, 4.096, 20.711], [1.029, 9.222, 19.142], [8.75, 7.594, 22.3], [9.899, 2.343, 22.721], [10.219, 0.594, 20.906], [9.735, 6.33, 15.308], [7.99, 3.816, 14.916], [4.646, 2.342, 22.724], [1.073, 4.826, 13.914], [9.228, 4.408, 17.86], [0.082, 5.842, 17.184], [7.456, 5.845, 22.672], [6.248, 4.326, 16.781], [6.549, 5.868, 18.981], [2.248, 7.594, 20.715], [0.835, 9.344, 21.196], [8.751, 0.594, 22.3], [4.042, 0.523, 16.072], [2.062, 0.848, 14.955], [9.252, 4.437, 13.544], [8.265, 2.085, 17.664], [0.894, 7.259, 14.101], [7.506, 5.555, 12.064], [5.74, 0.576, 17.084], [10.321, 2.347, 15.09], [2.2, 3.126, 14.545], [3.105, 1.927, 18.004], [6.847, 7.454, 16.935], [5.618, 9.359, 10.584]]}, "structure_after_r2SCAN": {"cell_angstrom": [10.5, 10.5, 28.0], "elements": "Si O O O O O O O O O Si O Si O O Si Si Si O O O O Si O O O O O Si O O Si O O O Si Si O O O O O O O O Si O Si O O Si Si Si O Si Si Si Si O O Si O O Si O O O Si O O Si O O O Hf Hf Hf O O Hf Hf O O O O Hf O O O Hf O O Hf O O O Hf O O Hf Hf Hf O Hf O O O O Hf O Hf O O O Hf Hf O O O O Hf O Hf O Hf O O O O Hf O O O O O O O Hf O O O O Hf Hf Ce O Ce O Ce O O O Ce O O O", "tags": "101111111000101100001001001001001111110001001000101111111000110011000111211211111111222211121212121221211221222221112122212122121222112111211222111111111111", "positions_angstrom": [[5.793, 5.226, 12.106], [1.604, 3.578, 8.686], [9.027, 1.666, 9.612], [10.259, 3.696, 10.578], [5.081, 6.572, 12.636], [8.1, 9.811, 10.021], [6.894, -0.144, 12.509], [5.14, 4.886, 10.674], [2.018, 7.203, 12.479], [5.848, 6.997, 9.049], [1.526, 3.075, 7.153], [8.261, 9.441, 5.422], [9.374, 2.406, 10.989], [1.726, 1.472, 7.087], [9.66, 6.417, 12.302], [5.453, 7.065, 14.15], [8.939, 3.014, 6.068], [4.393, 4.19, 7.095], [9.164, 0.213, 7.545], [5.529, 4.785, 6.036], [4.278, 1.1, 10.577], [5.599, 0.946, 6.25], [9.341, 0.075, 5.927], [0.067, 9.62, 12.926], [7.541, 5.536, 7.606], [2.897, 3.779, 6.489], [2.199, 0.557, 12.238], [0.413, 10.182, 5.665], [8.28, 0.438, 8.865], [5.386, 8.724, 14.202], [4.138, 5.215, 8.328], [7.196, 8.347, 6.054], [1.749, 5.259, 10.772], [7.58, 8.042, 11.797], [0.517, 10.17, 10.303], [0.665, 10.634, 11.848], [1.5, 9.164, 9.496], [3.834, 2.407, 12.994], [1.435, 9.415, 7.905], [3.192, 10.084, 6.017], [8.231, 4.339, 5.364], [10.336, 1.522, 11.985], [5.116, 2.912, 7.791], [6.744, 0.899, 8.58], [8.454, 6.72, 9.759], [7.1, 5.345, 6.046], [7.702, 2.66, 7.091], [7.386, 6.855, 8.55], [2.951, 9.456, 10.117], [7.171, 6.848, 5.366], [1.324, 3.835, 10.238], [4.683, 6.007, 9.593], [6.493, 9.953, 14.047], [8.148, 2.844, 11.907], [4.377, 10.137, 9.853], [8.371, 6.703, 11.39], [7.038, 9.425, 11.191], [1.708, 10.411, 6.649], [7.702, 8.119, 7.583], [9.097, 1.572, 5.276], [3.248, 1.708, 11.677], [2.286, 8.971, 17.256], [4.488, 10.1, 8.246], [6.295, 1.896, 7.388], [1.126, 7.655, 9.931], [-0.264, -0.117, 16.903], [5.653, 8.899, 6.072], [4.717, 10.113, 6.637], [10.487, 3.394, 6.579], [2.229, 2.758, 11.005], [2.118, 6.804, 10.917], [3.587, 6.951, 10.252], [4.097, 4.972, 22.548], [8.955, 6.545, 17.7], [5.318, 2.678, 14.624], [5.536, 8.476, 21.022], [9.568, 1.824, 17.047], [5.631, 0.712, 14.601], [7.038, 6.729, 14.315], [6.622, -0.304, 18.322], [7.15, 6.995, 18.531], [0.718, 5.011, 18.806], [5.88, 4.129, 13.282], [1.169, 6.203, 16.433], [1.655, 4.974, 22.497], [0.285, 1.475, 21.016], [9.348, 8.474, 22.548], [4.421, -0.275, 20.73], [3.31, 4.164, 17.773], [4.703, 5.479, 17.018], [10.061, 8.082, 15.148], [9.67, 6.725, 20.734], [-0.437, -0.411, 14.822], [4.422, 6.723, 20.735], [7.884, 9.54, 14.819], [9.671, 3.225, 20.732], [1.136, -0.318, 18.36], [1.655, 1.475, 22.49], [3.412, 2.224, 15.463], [8.201, 3.223, 22.125], [5.538, 1.474, 21.027], [6.697, 3.094, 18.201], [9.348, 4.974, 22.548], [8.189, 7.472, 15.808], [3.7, 6.798, 18.051], [4.421, 3.223, 20.734], [1.697, -0.278, 20.535], [5.665, 1.528, 18.936], [0.286, 4.975, 21.022], [1.655, 8.478, 22.495], [2.949, 3.222, 22.122], [6.906, 1.477, 22.504], [6.949, 3.22, 20.541], [7.808, 8.74, 17.477], [1.939, 3.041, 18.377], [1.81, 6.979, 18.203], [6.949, -0.27, 20.541], [0.692, 3.197, 16.712], [6.948, 6.724, 20.54], [4.096, 8.473, 22.546], [2.949, -0.278, 22.12], [0.199, 1.575, 18.846], [5.535, 4.973, 21.024], [4.421, 6.299, 15.143], [2.95, 6.723, 22.124], [6.906, 8.478, 22.495], [5.827, 8.435, 19.017], [1.699, 3.226, 20.536], [0.483, 8.383, 18.967], [8.2, 6.724, 22.124], [9.349, 1.473, 22.545], [9.67, -0.276, 20.73], [9.223, 5.6, 15.261], [7.382, 2.813, 14.831], [4.096, 1.472, 22.549], [0.55, 4.232, 13.838], [8.632, 3.642, 17.617], [-0.425, 5.037, 17.087], [6.906, 4.975, 22.497], [5.619, 3.556, 16.539], [6.002, 5.027, 18.788], [1.698, 6.724, 20.54], [0.286, 8.474, 21.02], [8.202, -0.276, 22.125], [3.521, -0.025, 16.095], [1.565, 0.291, 14.936], [8.349, 4.071, 13.641], [7.747, 1.271, 17.586], [0.655, 6.465, 14.013], [7.387, 5.462, 11.798], [5.241, -0.448, 16.962], [9.801, 1.65, 14.997], [1.531, 2.418, 14.41], [2.576, 1.13, 17.893], [6.466, 6.554, 16.756], [5.573, 9.321, 10.536]]}, "run_times": ["melt and quench of 2 cells with the learned potential PET-MAD, 64 runs (156 atoms): 2,606 to 5,207 s each on 4 vCPUs (AMD EPYC, Intel Xeon).", "r²SCAN relaxation, 128 runs (156 atoms): 310 to 4,120 s each on 16 vCPUs (AMD EPYC, Intel Xeon).", "HSE06 single point, 4 runs (156 atoms): 414 to 1,351 s each on 16 vCPUs (AMD EPYC)."]}